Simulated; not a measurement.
{"material": "amorphous Ga₁₄Ge₁₁S₇₅", "nominal_atomic_percent": {"Ga": 14.0, "Ge": 11.0, "S": 75.0}, "how_its_cells_were_made": "A learned potential (a NEP) cooled 6 melts of about 100 atoms (starting temperature 1200 K) at 0.7 K/ps, under 0.3 GPa, and another, PET-MAD, annealed them. VASP, in r²SCAN+rVV10 without spin, then relaxed each glass's atoms and volume at 0 K. The melts were cooled under a load, which was chosen to bring six trial glasses near their measured densities. So fast a quench leaves more disorder than a real glass has, and the composition may really crystallise or unmix.", "cell": "Number 6 of 6. One cell's values scatter about the glass's.", "atoms_in_the_cell": {"Ga": 14, "Ge": 11, "S": 75}, "structure": {"method": "A learned potential's quench, last relaxed in r²SCAN+rVV10 by our DFT code.", "cubic_cell_side_angstrom": 13.736, "positions_angstrom": {"Ga": [[3.89, 10.23, 8.45], [8.31, 2.33, 7.96], [5.16, 3.28, 7.15], [6.68, 8.22, 13.56], [11.58, 7.01, 12.81], [0.59, 4.82, 0.0], [11.73, 10.68, 7.26], [8.71, 7.89, 11.61], [8.13, 11.36, 0.2], [2.18, 11.64, 4.95], [11.69, 6.98, 6.89], [1.47, 12.34, 8.71], [6.38, 0.52, 5.46], [0.31, 3.77, 8.79]], "Ge": [[12.13, 12.67, 10.8], [10.54, 4.78, 8.64], [2.98, 0.69, 6.53], [11.18, 4.17, 1.14], [9.16, 12.84, 7.04], [13.07, 9.95, 12.34], [3.75, 6.31, 6.28], [0.52, 5.07, 5.71], [11.78, 3.57, 11.53], [3.53, 8.96, 3.96], [2.28, 9.38, 10.85]], "S": [[9.85, 4.29, 10.72], [2.19, 4.54, 9.96], [9.59, 6.52, 7.67], [7.09, 3.22, 9.71], [8.06, 11.23, 2.49], [2.95, 11.5, 10.32], [4.84, 13.25, 6.77], [10.42, 2.93, 7.46], [2.9, 9.07, 13.0], [5.29, 5.5, 7.59], [13.09, 5.43, 11.95], [4.45, 8.38, 5.91], [3.01, 2.69, 0.83], [1.56, 0.02, 4.96], [9.8, 8.55, 4.99], [8.79, 9.18, 13.61], [4.02, 11.06, 3.77], [8.07, 3.89, 2.44], [8.9, 13.42, 11.55], [12.91, 12.3, 8.71], [12.74, 8.56, 0.24], [0.3, 3.07, 6.64], [8.13, 12.87, 5.06], [6.85, 0.76, 2.08], [10.04, 3.5, 2.96], [1.3, 8.57, 3.72], [12.62, 5.63, 8.75], [9.62, 10.88, 7.93], [5.31, 2.32, 9.22], [5.84, 0.9, 0.26], [2.79, 3.02, 11.12], [4.36, 7.69, 2.29], [6.04, 2.75, 13.26], [12.89, 8.85, 7.05], [10.19, 6.03, 0.53], [0.15, 9.0, 10.48], [11.17, 10.92, 11.68], [13.26, 4.26, 1.89], [7.09, 2.65, 6.02], [10.57, 0.55, 10.74], [8.0, 0.16, 8.54], [3.53, 2.66, 5.74], [6.14, 11.68, 12.76], [7.6, 5.85, 2.63], [12.34, 5.89, 5.01], [10.07, 10.97, 2.76], [2.1, 0.75, 8.57], [11.91, 12.09, 5.39], [0.59, 11.61, 13.19], [0.49, 10.42, 3.93], [5.85, 9.88, 11.88], [1.58, 2.8, 12.91], [6.04, 10.67, 7.9], [7.02, 6.53, 12.19], [11.12, 0.02, 6.18], [5.3, 0.84, 3.41], [10.38, 8.95, 3.06], [4.53, 3.93, 0.54], [6.03, 8.79, 1.89], [7.44, 6.15, 4.74], [9.3, 13.24, 13.58], [1.68, 6.4, 7.09], [7.75, 8.14, 4.95], [10.72, 7.68, 10.83], [1.75, 5.12, 3.77], [11.17, 2.5, 13.37], [3.55, 8.22, 9.48], [2.08, 10.78, 7.13], [13.08, 2.3, 10.27], [7.58, 9.76, 10.49], [6.85, 8.99, 8.75], [3.72, 5.27, 4.26], [2.12, 6.28, 0.71], [0.26, 13.23, 11.93], [3.29, 7.02, 12.92]]}}, "density": {"method": "The volume that VASP's r²SCAN+rVV10 gave after the learned potential's quench.", "known_error": "It was about 4% under the measured density in 32 chalcogenide glasses and films.", "g_per_cm3": 2.68}, "thermal_conductivity": {"method": "Calculated by the harmonic theory of Allen and Feldman, in r²SCAN+rVV10 without spin, by our plane-wave PAW DFT code. That relaxed the cell's atoms again at its volume, to 0.003 eV/Å, and found its force constants by perturbation theory, at 420 eV and Γ. They were interpolated to 4×4×4 wavevectors. The long-ranged forces of the Born charges are left out in this cell, where the filled and empty levels at that k-point, which may be a defect's, lie within 0.5 eV, and the levels there are smeared by 0.05 eV. A mode's diffusivity sums its couplings to the others by the heat flux, and we gave that sum's delta function a Gaussian's standard deviation of 0.61 meV, which is four spacings of the lower half of the modes. The modes have Bose–Einstein statistics, and the structure is frozen at every temperature. Anharmonicity, the long free paths of sound waves, any electrons' heat and a film's interfaces are left out.", "known_error": "It usually reads low, and it failed its check on changes. For about 35 chalcogenide glasses and films at room temperature, it gave a median of about 0.75 of the measured value, and 0.6 to 1.15 for eight in ten. Most bulk selenides read about 0.7, as did Ge₂Sb₂Te₅, the best-measured film, while one laboratory's films and two Te-rich glasses mostly read high. It followed the changes among bulk Ge–Ga–Se glasses, but among like tellurides it did worse than assuming none. Other temperatures are unchecked, and many such glasses soften or crystallise below 600 K.", "at_300_k_w_per_m_k": 0.186, "along_x_y_and_z_at_300_k_w_per_m_k": [0.205, 0.185, 0.17], "by_temperature_w_per_m_k": {"100 K": 0.154, "150 K": 0.171, "200 K": 0.179, "250 K": 0.184, "300 K": 0.186, "400 K": 0.189, "500 K": 0.191, "600 K": 0.192}}, "run_times": ["r²SCAN+rVV10 relaxation, perturbation theory and Allen–Feldman sums in our DFT code (100 atoms): 623 s on 16 vCPUs (AMD EPYC)."]}